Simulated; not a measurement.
{"formula": "CuAuSn3", "space_group": "P-1", "property": "electric field gradients and quadrupole couplings", "method": {"name": "r²SCAN", "program": "dft", "known_error": "These runs use's own PAW data, which differ from the ground state's."}, "notes": ["The gradients are for atoms at rest. Vzz is the tensor's principal value of largest size. A coupling is the size of eQVzz/h, for the isotope's tabulated quadrupole moment Q (Stone, IAEA, INDC(NDS)-0833, 2021). A site's number counts its element's sites in the structure's order.", "Spin–orbit coupling is left out, which can move the gradients at and beside Au and Sn. In our tests it moved some heavy elements' by next to nothing, and Bi's in Bi₂Se₃ by over half.", "The remaining notes are on the crystal's structure and ground state.", "The crystal's structure is within 0.1 Å of space group C2/m.", "r²SCAN puts grey tin, the reference for Sn, about 0.1 eV per atom too far below white tin, the metal (against the real difference in Mehl et al., arXiv:2010.07168). So a metal's formation energy can be about 0.1 eV too high for each Sn atom, as our fit to measured intermetallics also finds, with a wide scatter. That changes its energy above the hull only where elemental Sn is a competing phase."], "caution": "Some of these results are doubtful; see the notes after them.", "values": {"sites": {"Cu": {"Vzz_1e21_V_per_m2": 1.27, "asymmetry": 0.89, "isotope": "63Cu", "quadrupole_coupling_size_MHz": 6.73, "highest_NQR_line_MHz": 3.78}, "Au": {"Vzz_1e21_V_per_m2": -6.11, "asymmetry": 0.23, "Vzz_axis": "at 44° to its shortest bond (to Sn)", "isotope": "197Au", "quadrupole_coupling_size_MHz": 80.8, "highest_NQR_line_MHz": 40.8}, "Sn1": {"Vzz_1e21_V_per_m2": -5.32, "asymmetry": 0.55}, "Sn2": {"Vzz_1e21_V_per_m2": 4.07, "asymmetry": 0.59}, "Sn3": {"Vzz_1e21_V_per_m2": 7.45, "asymmetry": 0.74}}}, "structure": {"cell": {"a": 4.035, "b": 7.194, "c": 7.788, "alpha": 93.43, "beta": 89.97, "gamma": 106.05}, "sites": [["Cu", "2i", 0.2032, 0.4052, 0.0566], ["Au", "2i", 0.3915, 0.7816, 0.4677], ["Sn", "2i", 0.0613, 0.1222, 0.2844], ["Sn", "2i", 0.2376, 0.4762, 0.7007], ["Sn", "2i", 0.4042, 0.8115, 0.0943]], "relaxed_in": "r²SCAN", "starting_structure": "a calculated one from the Alexandria database"}, "ground_state": {"method": "r²SCAN", "program": "dft", "energy_above_hull_meV_per_atom": 119, "magnetic_order": "none"}, "notes_on_the_results": {"notes": ["By Löwdin's projections in the DFT code, Au's d orbitals hold 9.63 electrons, and dxy + dx²−y² − (dxz + dyz)/2 − dz² is +0.03, with z along the axis of Vzz. These counts move charge from anions to cations, so they compare only between sites with like neighbours, and to about 0.03 electron. A positive imbalance makes Vzz more positive, but uneven p orbitals, which aren't counted, often outweigh it.", "The gradient at Au is less sure than the known error says. Those of linear gold(I) were 11 to 38% too small, and those of square-planar gold(III) up to 1.9 mm/s off, most of all where the measured one is near zero.", "At Cu, Sn1, Sn2 and Sn3, a coarser mesh of k-points may change the gradient by up to a quarter, or by 0.04 × 10²¹ V/m² where it is small.", "Where the asymmetry is near 1, Vzz's sign and axis say little."]}, "run_times": {"this_property": ["r²SCAN single point with electric field gradients (10 atoms, 1,872 k-points): 2.0 min on 16 vCPUs (Intel Xeon).", "r²SCAN single point with electric field gradients on a coarser k-mesh as a check (10 atoms, 924 k-points): 2.3 min on 16 vCPUs (Intel Xeon).", "r²SCAN single point (10 atoms, 480 k-points): 34 s on 16 vCPUs (AMD EPYC).", "Together these used 77 vCPU-minutes."]}}